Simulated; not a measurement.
{"formula": "Na4CeO4", "space_group": "C2/m", "property": "band gap", "method": {"name": "HSE06, without phonons or spin–orbit coupling, but for the values that name the coupling", "program": "dft", "known_error": "In our three tests on gaps that end in an empty f level, HSE06 without spin–orbit coupling lay 0 to 1.1 eV above the measured optical gap."}, "notes": ["HSE06's band edges were sought on its k-mesh, at points where the ground state's bands lie at or near their edges, and where its own levels pointed to a narrower gap. So a place that symmetry doesn't fix is usually taken from those bands, and is only rough.", "Coordinates of k are in the reciprocal axes of the conventional cell."], "values": {"band_gap_eV": 3.82, "gap_type": "indirect, but nearly direct", "valence_top_at": "near k = (0, 0.22, 0)", "conduction_bottom_at": "Γ", "least_direct_gap_eV": 3.83, "least_direct_gap_at": "Γ", "band_gap_with_spin_orbit_eV": 3.76}, "structure": {"cell": {"a": 11.368, "b": 3.52, "c": 8.16, "beta": 121.89}, "sites": [["Na", "4i", 0.2049, 0, 0.8192], ["Na", "4i", 0.3653, 0, 0.6024], ["Ce", "2a", 0, 0, 0], ["O", "4i", 0.1996, 0, 0.2775], ["O", "4i", 0.4247, 0, 0.109]], "relaxed_in": "r²SCAN", "starting_structure": "a calculated one from the Alexandria database"}, "ground_state": {"method": "r²SCAN", "program": "dft", "energy_above_hull_meV_per_atom": 10, "band_gap_eV": 2.54, "magnetic_order": "none"}, "notes_on_the_results": {"notes": ["The gap with spin–orbit coupling is HSE06's, less the 0.06 eV that the coupling takes from the gap in r²SCAN on this structure."]}, "run_times": {"this_property": ["HSE06 single point with band energies (9 atoms, 81 k-points, bands at 8 k-points): 80 s on 16 vCPUs (AMD EPYC).", "r²SCAN+SOC single point with band energies (9 atoms, 81 k-points, with a search for the band edges over many further k-points): 7 s on 16 vCPUs (AMD EPYC).", "Together these used 23 vCPU-minutes.", "Of these, the runs added for a study of the band edges with spin–orbit coupling (methods run: r²SCAN+SOC) used 1.9 vCPU-minutes.", "A calculation may also rest on runs that weren't added for it."]}}